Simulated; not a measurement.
{"formula": "CaCTeO5", "space_group": "Pbca", "property": "spin–orbit splittings at the band edges", "method": {"name": "r²SCAN with spin–orbit coupling", "program": "dft", "known_error": "In our tests on 11 semiconductors with no atom heavier than tellurium, r²SCAN's split-off energies were typically 5% under the measured ones (in Carrier and Wei, arXiv:cond-mat/0403409), while its gaps are usually too narrow, and its spin splittings have had only one test against measurement (Sakano et al., arXiv:1205.3005)."}, "notes": ["The bands, and so the gap, were made self-consistent with spin–orbit coupling, with no atom moved.", "The crystal has an inversion, which with time reversal keeps every level twofold, so no band's spins are split.", "Coordinates of k are in the reciprocal axes of the conventional cell.", "The remaining notes are on the crystal's structure and ground state.", "The gap in r²SCAN is typically 20 to 30% too narrow, by our tests."], "structure": {"cell": {"a": 6.94, "b": 11.176, "c": 10.588}, "sites": [["Ca", "8c", 0.0189, 0.1721, 0.01], ["C", "8c", 0.2353, 0.2385, 0.2439], ["Te", "8c", 0.0922, 0.5154, 0.8665], ["O", "8c", 0.0213, 0.6086, 0.0263], ["O", "8c", 0.1426, 0.1391, 0.2252], ["O", "8c", 0.1572, 0.5031, 0.4194], ["O", "8c", 0.2199, 0.7301, 0.8574], ["O", "8c", 0.2272, 0.6961, 0.6492]], "relaxed_in": "r²SCAN", "starting_structure": "a measured one from the Crystallography Open Database"}, "values": {"r²SCAN_gap_without_the_coupling_eV": 4.48, "r²SCAN_gap_with_the_coupling_eV": 4.45, "valence_top_at": "Γ", "conduction_bottom_at": "near k = (0, 0.25, 0)", "valence_spin_splitting_meV": 0, "valence_spin_splitting_coefficient_α_eV_Å": 0, "conduction_spin_splitting_meV": 0, "conduction_spin_splitting_coefficient_α_eV_Å": 0}, "ground_state": {"method": "r²SCAN", "program": "dft", "energy_above_hull_meV_per_atom": 0, "magnetic_order": "none"}, "notes_on_the_results": {"notes": ["Without the coupling, neither edge is a threefold level that lies clear of the other bands, so no split-off energy is given."]}, "run_times": {"this_property": ["r²SCAN+SOC single point with band energies (64 atoms, 12 k-points, with a search for the band edges over many further k-points): 88 s on 16 vCPUs (AMD EPYC)."]}}